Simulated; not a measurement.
{"formula": "CsAgGa2Br8", "space_group": "P-3", "property": "electric field gradients and quadrupole couplings", "method": {"name": "r²SCAN+rVV10", "program": "dft", "known_error": "In our tests on 74 crystals, 83 quadrupole couplings of various elements lay typically 10% from the measured ones, and within 25% four times in five, though small ones can be far off."}, "notes": ["The gradients are for atoms at rest. Vzz is the tensor's principal value of largest size. A coupling is the size of eQVzz/h, for the isotope's tabulated quadrupole moment Q (Stone, IAEA, INDC(NDS)-0833, 2021). A site's number counts its element's sites in the structure's order.", "The remaining notes are on the crystal's structure and ground state.", "r²SCAN+rVV10 puts Cu's and Ag's filled d levels too high, so such a compound's gap is typically 1 to 2 eV too narrow, and can close."], "values": {"sites": {"Cs": {"Vzz_1e21_V_per_m2": 0.82, "asymmetry": 0.0, "isotope": "133Cs", "quadrupole_coupling_size_MHz": 0.068, "highest_NQR_line_MHz": 0.015}, "Ag": {"Vzz_1e21_V_per_m2": -0.78, "asymmetry": 0.0}, "Ga": {"Vzz_1e21_V_per_m2": -0.31, "asymmetry": 0.0, "isotope": "69Ga", "quadrupole_coupling_size_MHz": 1.3, "highest_NQR_line_MHz": 0.649}, "Br1": {"Vzz_1e21_V_per_m2": 37.7, "asymmetry": 0.0, "Vzz_axis": "along c (towards a neighbouring Ga)", "isotope": "79Br", "quadrupole_coupling_size_MHz": 281, "highest_NQR_line_MHz": 141}, "Br2": {"Vzz_1e21_V_per_m2": 37.1, "asymmetry": 0.22, "Vzz_axis": "towards a neighbouring Ga", "isotope": "79Br", "quadrupole_coupling_size_MHz": 277, "highest_NQR_line_MHz": 140}}}, "structure": {"cell": {"a": 6.722, "c": 9.651}, "sites": [["Cs", "1a", 0, 0, 0], ["Ag", "1b", 0, 0, 0.5], ["Ga", "2d", "1/3", "2/3", 0.2506], ["Br", "2d", "1/3", "2/3", 0.0085], ["Br", "6g", -0.0035, 0.3395, 0.3251]], "relaxed_in": "r²SCAN+rVV10", "starting_structure": "a calculated one from the Alexandria database"}, "ground_state": {"method": "r²SCAN+rVV10", "program": "dft", "energy_above_hull_meV_per_atom": 0, "magnetic_order": "none"}, "notes_on_the_results": {"notes": ["By Löwdin's projections, Br1's p orbital along the axis of Vzz holds 1.55 electrons, and the two across it 1.87 each on average; Br2's p orbital along the axis of Vzz holds 1.56 electrons, and the two across it 1.89 each on average. These counts move charge from anions to cations, so they compare only between sites with like neighbours, and to about 0.03 electron. In our tests such counts followed large changes of a gradient, but not always those of about 10%."]}, "run_times": {"this_property": ["r²SCAN+rVV10 single point with electric field gradients (12 atoms, 150 k-points): 5 s on 16 vCPUs (AMD EPYC).", "r²SCAN+rVV10 single point (12 atoms, 150 k-points): 19 s on 16 vCPUs (Intel Xeon).", "Together these used 6.4 vCPU-minutes."]}}